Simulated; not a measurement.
{"formula": "Na2CeNpBr8", "space_group": "P-1", "property": "relaxed structure and formation energy", "method": {"name": "r²SCAN+U (U = 1 eV on Ce and 1 eV on Np)", "program": "dft", "known_error": "On 18 oxides and halides of Np and Pu in our tests, each left out of the fit of its elements' energies, it missed measured formation enthalpies by 0.04 eV per atom on average, but, partly against estimated enthalpies, it put some halides 0.05 to 0.27 too low."}, "notes": ["The values with spin–orbit coupling rest on a further run, with no atom moved and the spins started along c. All the others leave it out.", "The hull is built from a list of measured and predicted phases of these elements, in the same method. Most of those were relaxed by a learned potential and then loosely by DFT, which in a few left the potential's cell as it was.", "The energies of the metals with a U, and of O₂, F₂ and Cl₂, each have a shift that is fitted to measured formation enthalpies.", "In our tests on halides, partly against estimated enthalpies, the method favoured trivalent Np too much, by up to 0.25 eV per atom, which bears on the energy above the hull.", "A label such as Br1 counts that element's sites, in the structure's order.", "The formation energy is relative to bcc Na, Ce's fitted energy, Np's fitted energy and solid Br₂.", "Our list of phases has no other structure of this formula, so none was compared.", "The moments on neptunium are the spins alone, without the orbital moment, which opposes the spin and is usually as large or larger. The real moments on neptunium, and their order, may be quite different, or they may vanish.", "Neptunium has no stable isotope, so this crystal is radioactive.", "The formation energy isn't corrected for spin–orbit coupling.", "In our tests on UO₂, CeO₂ and CeF₃, the gap in r²SCAN+U was about 1 to 3 eV too narrow (against the measured gaps in Chen and Kaltsoyannis, J. Phys. Chem. C 126, 11426, 2022; Lukens et al., Chemical Science, 2023; and Itoh et al., Journal of Luminescence, 2009).", "With spin–orbit coupling a gap in r²SCAN+U is usually too narrow, so it needn't be nearer the real one than the gap without.", "r²SCAN+U can choose the wrong magnetic order, or give one to a crystal that really has none."], "caution": "Some of these results are doubtful; see the notes after them.", "structure": {"cell": {"a": 6.709, "b": 7.027, "c": 8.892, "alpha": 90.44, "beta": 90.46, "gamma": 92.67}, "sites": [["Na", "2i", 0.4991, 0.4983, 0.7492], ["Ce", "1a", 0, 0, 0], ["Np", "1b", 0, 0, 0.5], ["Br", "2i", 0.2285, 0.8395, 0.7488], ["Br", "2i", 0.2327, 0.8447, 0.252], ["Br", "2i", 0.2641, 0.3317, 0.4963], ["Br", "2i", 0.2654, 0.3319, 0.9988]], "relaxed_in": "r²SCAN+U (U = 1 eV on Ce and 1 eV on Np)", "before_relaxation": {"source": "a calculated one from the Alexandria database", "space_group": "P-1", "cell": {"a": 6.858, "b": 7.14, "c": 8.878, "alpha": 90.45, "beta": 90.5, "gamma": 93.81}, "sites": [["Na", "2i", 0.4978, 0.4985, 0.7488], ["Ce", "1a", 0, 0, 0], ["Np", "1b", 0, 0, 0.5], ["Br", "2i", 0.2175, 0.8401, 0.7481], ["Br", "2i", 0.22, 0.843, 0.2528], ["Br", "2i", 0.2669, 0.3241, 0.4955], ["Br", "2i", 0.2701, 0.3246, 0.9991]]}}, "values": {"formation_energy_eV_per_atom": -1.969, "energy_above_hull_meV_per_atom": 41, "band_gap_eV": 1.93, "gap_is_direct": false, "least_direct_gap_eV": 1.97, "density_g_per_cm3": 4.21, "volume_Å3_per_atom": 34.89, "magnetic_order": "ferromagnetic", "kind_of_order_is_decided_in_this_method": false, "net_moment_μB_per_formula_unit": 5.0, "band_gap_with_spin_orbit_eV": 1.69, "dimensions_of_bonding": 3, "is_polar": false, "nearest_neighbours_Å": {"Np–Br": 2.86, "Ce–Br": 2.87, "Na–Br": 2.94}, "neighbours": {"Na": "6 Br (3 at 2.94, 1 at 2.95 and 2 at 3.07 Å) [NaBr₆ octahedron, angles 82 to 99°]", "Ce": "6 Br (2 at 2.87 and 4 at 2.96 Å) [CeBr₆ octahedron, angles 82 to 98°]", "Np": "6 Br (2 at 2.86 and 4 at 2.94 Å) [NpBr₆ octahedron, angles 83 to 97°]", "Br1 and Br2": "1 Np at 2.94 Å, 1 Ce at 2.96 Å and 1 Na at 3.07 Å", "Br3": "1 Np at 2.86 Å and 2 Na at 2.94 Å", "Br4": "1 Ce at 2.87 Å and 2 Na at 2.94 and 2.95 Å"}, "lowest_mixture_of_other_formulas": [{"formula": "CeBr3", "space_group": "P6_3/m", "share_of_atoms": 0.333, "formation_energy_eV_per_atom": -2.246, "structure_is_from": "the Materials Project"}, {"formula": "NaBr", "space_group": "Fm-3m", "share_of_atoms": 0.333, "formation_energy_eV_per_atom": -1.807, "structure_is_from": "the Materials Project"}, {"formula": "NpBr3", "space_group": "P6_3/m", "share_of_atoms": 0.333, "formation_energy_eV_per_atom": -1.975, "structure_is_from": "the Materials Project"}], "energy_above_that_mixture_meV_per_atom": 41}, "notes_on_the_results": {"notes": ["DFT reaches this structure both by itself and after a learned potential has taken the relaxation's first steps. No distortion of lower symmetry was looked for, except any that an order of spins or orbitals brings, so the crystal may be unstable against one.", "Through its 6 Br, Na shares edges with 2 Na, and corners with 4 Ce and 4 Np. Through its 6 Br, Ce shares edges with 2 Np, and corners with 8 Na. Through its 6 Br, Np shares edges with 2 Ce, and corners with 8 Na.", "The magnetic order is undecided, since the lowest states are too close to rank with confidence.", "Occupations of the f shells' natural orbitals, out of 1 for each spin, with U = 1 eV on Ce and 1 eV on Np: Ce, majority 1.00, 0.04, 0.03 × 2, 0.01 × 3 and minority 0.03, 0.02 × 2, 0.01 × 3, 0.00; Np, majority 1.00 × 3, 0.99, 0.04 × 2, 0.01 and minority 0.04 × 2, 0.03, 0.01 × 3, 0.00. These 5f orbitals are found without spin–orbit coupling, which would mix them, so the real states are combinations of them.", "The electrons with a U may settle in several states, and this is the lowest that a search found in this cell. An order of f orbitals can distort a crystal far more here than it really does. The moment on Ce is the spin alone, without the orbital moment, which opposes the spin and is usually larger.", "The band gap is indirect, from Γ to the zone-boundary point k = (−0.5, 0.5, 0.5). Both edges of the gap belong to the majority spin. The least direct gap within one spin lies at the zone-boundary point k = (0, 0, 0.5). Here k is in the reciprocal axes of the conventional cell."]}, "run_times": {"relaxation_and_ground_state": ["The learned potential PET-OMat, first guess at the structure, which DFT may not use (12 atoms): 18 s on 4 vCPUs (AMD EPYC).", "r²SCAN+U single point, 13 runs (12 atoms, spin-polarised): from 51 s (24 k-points, light settings) to 10 min (24 k-points) on 4 vCPUs (Intel Xeon), summing to 48 min.", "r²SCAN+U single point, 11 runs (spin-polarised, light settings): from 34 s (24 atoms, 12 k-points) to 7.0 min (48 atoms, 6 k-points) on 16 vCPUs (Intel Xeon), summing to 31 min.", "r²SCAN+U search for the lowest filling of the orbitals, 3 runs (12 atoms, 8 k-points, spin-polarised, light settings): 53 s to 5.7 min each on 4 vCPUs (Intel Xeon), summing to 10 min.", "r²SCAN+U relaxation, with its SCF unconverged, 2 runs (24 k-points, spin-polarised): 1.9 min (12 atoms) and 14 min (48 atoms) on 16 vCPUs (Intel Xeon).", "r²SCAN+U relaxation, 5 runs (spin-polarised): from 3.4 min (12 atoms, 18 k-points, 5 steps) to 17 min (12 atoms, 24 k-points, 14 steps) on 16 vCPUs (Intel Xeon), summing to 40 min.", "r²SCAN+U relaxation (48 atoms, 24 k-points, spin-polarised, 2 steps): 21 min on 32 vCPUs (Intel Xeon).", "r²SCAN+U single point with band energies, 3 runs (12 atoms, spin-polarised): from 68 s (18 k-points, bands at 19 k-points) to 10 min (96 k-points, bands at 115 k-points) on 16 vCPUs (Intel Xeon), summing to 18 min.", "r²SCAN+U+SOC single point with band energies, 2 runs (12 atoms, 18 k-points): 4.4 min (bands at 19 k-points) and 24 min (with a search for the band edges over many further k-points) on 16 vCPUs (Intel Xeon).", "Together these used 51 vCPU-hours."]}}